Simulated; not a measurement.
{"formula": "Ni3Au2Al2", "space_group": "R-3m", "property": "plasma frequency and Fermi velocity", "method": {"name": "r²SCAN", "program": "The DFT code and BoltzTraP2 26.3.1", "known_error": "In our tests on 28 metals, its plasma frequencies missed the measured ones by 13% in the median and were mostly too high, most of all in the magnets Fe and FeSn, at 1.7 and 2.6 times the measured."}, "notes": ["BoltzTraP2 interpolated the bands from 213 irreducible k-points. The sums over the Fermi surface are at 300 K, without spin–orbit coupling. The plasma frequency is Drude's, unscreened. All electrons are taken to have one mean free path λ, which isn't calculated. Correlations that make electrons heavier are left out."], "values": {"plasma_frequency_eV": 5.57, "rms_fermi_velocity_1e5_m_per_s": 5.78, "resistivity_times_mean_free_path_1e-16_ohm_m2": 9.39, "lowest_plasma_frequency_eV": 5.47, "highest_plasma_frequency_eV": 5.62, "resistivity_times_mean_free_path_along_best_axis_1e-16_ohm_m2": 9.17, "resistivity_times_mean_free_path_along_worst_axis_1e-16_ohm_m2": 9.5}, "structure": {"cell": {"a": 4.066, "c": 20.228}, "sites": [["Ni", "3a", 0, 0, 0], ["Ni", "6c", 0, 0, 0.2646], ["Au", "6c", 0, 0, 0.1285], ["Al", "6c", 0, 0, 0.3846]], "relaxed_in": "r²SCAN", "starting_structure": "a calculated one from the Alexandria database"}, "ground_state": {"method": "r²SCAN", "program": "dft", "energy_above_hull_meV_per_atom": 99, "magnetic_order": "none"}, "notes_on_the_results": {"notes": ["The plasma frequency is 5.62 eV in the ab plane and 5.47 along c, with a root mean square of 5.57. On their own k-mesh, these sums have 0.49 states per eV and atom at the Fermi level.", "The resistivity times λ is 9.50 × 10⁻¹⁶ Ω m² in the ab plane and 9.17 along c, with a harmonic mean of 9.39."]}, "run_times": {"this_property": ["r²SCAN single point with band energies, 2 runs (7 atoms, 500 k-points): 13 s (bands at 98 k-points) and 14 s (bands at 213 k-points) on 4 vCPUs (AMD EPYC).", "r²SCAN single point with band energies (7 atoms, 500 k-points, bands at 320 k-points): 8 s on 16 vCPUs (AMD EPYC).", "BoltzTraP2, band interpolation and Boltzmann transport, 2 runs (7 atoms, 4 bands): 6 s (213 irreducible k-points) and 9 s (98 irreducible k-points) on 4 vCPUs (AMD EPYC).", "Together these used 4.9 vCPU-minutes."]}}